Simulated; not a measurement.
{"material": "CaAu₅ on ZnO(10-10)", "family": "contacts to zinc oxide and gallium oxide", "design": {"semiconductor": "ZnO", "face": "(10-10)", "contact": "CaAu5"}, "name": "CaAu₅ on ZnO(10-10)", "semiconductor": "ZnO", "semiconductor_face": "(10-10)", "contact": "CaAu5", "contact_structure": "relaxed from COD 1510549", "contact_space_group": "F-43m", "spin": "none, so any magnetic order is left out", "terminating_element": null, "segregated_element": null, "method": "Periodic cells of alternating semiconductor and contact, each with two interfaces and its own orientation of the contact, which takes the strain. The learned potential PET-MAD chose each cell's endings and arrangement. Our DFT code then relaxed all but the semiconductor's middle in r²SCAN (PAW, 480 eV). A barrier joins r²SCAN's Fermi level to the bulk's HSE06 band edges through the electrostatic potential in that middle, with spin–orbit coupling in the valence edge. It and the interface energy are means of the cell's two interfaces. The interface energy is against the bulk semiconductor and the strained contact, whose strain energy is the learned potential's, at the chemical potentials given, which are in the middle of any range that is left free, and against the pure element for any added atoms. That with no reservoir has each cell at the potentials that favour it least, of those that the two crystals allow. A relaxation has settled once its forces are under 0.12 eV/Å and the next step promises under 0.03 eV, or once they are under 0.35 eV/Å and two steps have gained under 0.03 eV.", "check_against_measurements": {"summary": "This method failed its comparison with measurements on such contacts. Against published electron barriers of 28 contacts on ZnO and β-Ga₂O₃, it was 0.57 eV off (root mean square), and 0.28 eV too low on average. The difference between two contacts was 0.75 eV off, which is worse than the 0.25 eV of predicting none, as it makes barriers vary with the metal far more than measured ones do. Compounds and interface energies are unchecked. That comparison came before the search was made to favour stoichiometric faces, and a rerun of most of its cases was still worse than predicting none. The calculated gaps of ZnO and β-Ga₂O₃ are only 2.50 and 4.19 eV, against a measured 3.35 (as quoted in Allen's thesis, University of Canterbury, 2008) and 4.88 (as quoted by Mock et al., Physical Review B 96, 245205, 2017), so hole barriers are probably too low. So these values are this method's, and aren't known to be a real contact's.", "properties": {}}, "notes": ["every interface is clean and at 0 K; the search lets the outer 3 to 4 Å of each crystal mix, which for a reactive metal can take up most or all of the contact, as that may be only 11 Å thick", "the search is short and can miss the lowest arrangement, and the barriers have no image lowering or band bending", "the k-mesh is shifted to leave out the zone's centre, so states at a band's very edge aren't sampled; a negative barrier means that the Fermi level lies in the band, and its size is rough", "VASP supplied the band edges' small steps from the k-mesh to the true extrema, and the spin–orbit shift", "in choosing the cells, any more or less O than a stoichiometric face has was priced at whichever end of the semiconductor's range of chemical potentials favours it least"], "caution": "Some of these results are doubtful; see the notes after them.", "electron_barrier_eV": -0.01, "hole_barrier_eV": 2.51, "hse06_band_gap_eV": 2.5, "interface_energy_J_per_m2": -0.55, "interface_energy_with_no_reservoir_J_per_m2": 0.51, "values_are": "means over the cells", "cells_without_a_result": 0, "barrier_standard_error_eV": 0.32, "barrier_standard_error_is": "from the difference between a cell's two interfaces", "chemical_potentials_against_the_elements_eV": {"Zn": -1.64, "O": -1.64, "Ca": -1.34, "Au": -0.27}, "cells": [{"contact_face": "(111)", "contact_strains_percent": [1.8, -5.2], "area_angstrom2": 50.8, "formula": "Au30Ca11O47Zn47", "electron_barrier_eV": -0.01, "hole_barrier_eV": 2.51, "interface_energy_J_per_m2": -0.55, "rough_electron_barriers_at_the_semiconductors_upper_and_lower_faces_from_the_field_in_its_middle_eV": [0.31, -0.33], "k_mesh": [6, 4, 1], "largest_force_eV_per_angstrom": 0.054, "relaxation_settled": true, "thickest_mixed_layer_angstrom": 3.9, "contact_atoms": 41, "contact_atoms_over_3.6_angstrom_from_the_semiconductors": 20, "structure_from_the_learned_potential": {"lattice_angstrom": [[0.0, 5.226, 0.0], [-9.716, 0.0, 0.0], [2.423, 0.368, 38.818]], "species": ["Au", "Au", "Au", "Au", "Au", "Au", "Au", "Au", "Au", "Zn", "Ca", "Ca", "Au", "O", "Zn", "Zn", "Ca", "O", "O", "Ca", "O", "Zn", "Zn", "O", "Zn", "Zn", "O", "O", "Zn", "O", "O", "O", "O", "Zn", "Zn", "Zn", "Zn", "O", "Zn", "O", "Zn", "O", "Zn", "O", "Zn", "O", "Zn", "O", "Zn", "O", "Zn", "O", "Zn", "O", "Zn", "O", "Zn", "O", "Zn", "O", "Zn", "O", "Zn", "O", "Zn", "O", "Zn", "O", "Zn", "O", "Zn", "O", "Zn", "O", "Zn", "O", "Zn", "O", "Zn", "O", "Zn", "O", "Zn", "O", "Zn", "Zn", "O", "O", "Zn", "O", "Zn", "O", "Zn", "O", "Zn", "O", "Zn", "O", "O", "Zn", "Zn", "O", "O", "Zn", "Zn", "O", "O", "Ca", "Ca", "Au", "Ca", "Au", "Au", "Au", "Au", "Au", "Zn", "Au", "Au", "Au", "Au", "Ca", "Ca", "Au", "Au", "Au", "Au", "Au", "Au", "Au", "Au", "Au", "Au", "Ca", "Ca"], "cartesian_positions_angstrom": [[-3.882, 0.652, -15.926], [-8.837, 0.123, -15.595], [-6.476, 3.943, -15.746], [-1.492, 1.887, -15.059], [-3.924, 3.199, -15.025], [-8.648, 2.796, -14.47], [-6.279, 1.063, -14.094], [-1.17, 4.597, -13.69], [-3.812, 0.184, -13.107], [-8.679, 0.632, -12.943], [-6.087, 3.55, -12.68], [-2.885, 2.701, -12.178], [-8.744, 3.099, -11.664], [-4.744, 3.156, -10.717], [-4.711, 5.229, -10.596], [-8.114, 0.113, -10.519], [-1.495, 5.238, -10.521], [-1.737, 2.968, -10.307], [-6.417, 0.299, -9.532], [-6.551, 2.611, -9.49], [-3.327, 0.592, -9.343], [-0.062, 2.604, -9.355], [-3.369, 2.565, -9.284], [-9.524, 0.657, -9.246], [-6.462, 5.194, -7.51], [-3.256, 5.214, -7.469], [0.004, 3.228, -7.514], [-3.276, 3.225, -7.478], [-9.684, 5.215, -7.417], [-6.482, 3.224, -7.413], [-4.874, 0.618, -6.555], [-1.622, 0.615, -6.559], [-8.05, 0.617, -6.541], [-1.629, 2.6, -6.546], [-8.109, 2.595, -6.507], [-4.876, 2.593, -6.483], [-4.861, 0.009, -4.659], [-4.855, 3.257, -4.658], [-1.621, 0.004, -4.658], [-1.619, 3.246, -4.701], [-8.091, 0.003, -4.65], [-8.104, 3.25, -4.672], [-6.478, 2.62, -3.74], [-6.478, 0.64, -3.74], [-3.239, 2.62, -3.74], [-3.239, 0.64, -3.74], [0.0, 2.62, -3.74], [0.0, 0.64, -3.74], [-3.239, 0.008, -1.87], [-3.239, 3.253, -1.87], [0.0, 0.008, -1.87], [0.0, 3.253, -1.87], [-6.478, 0.008, -1.87], [-6.478, 3.253, -1.87], [-4.858, 2.62, -0.935], [-4.858, 0.64, -0.935], [-1.619, 2.62, -0.935], [-1.619, 0.64, -0.935], [-8.097, 2.62, -0.935], [-8.097, 0.64, -0.935], [-1.619, 0.008, 0.935], [-1.619, 3.253, 0.935], [-8.097, 0.008, 0.935], [-8.097, 3.253, 0.935], [-4.858, 0.008, 0.935], [-4.858, 3.253, 0.935], [-3.239, 2.62, 1.87], [-3.239, 0.64, 1.87], [0.0, 2.62, 1.87], [0.0, 0.64, 1.87], [-6.478, 2.62, 1.87], [-6.478, 0.64, 1.87], [0.0, 0.008, 3.74], [0.0, 3.253, 3.74], [-6.478, 0.008, 3.74], [-6.478, 3.253, 3.74], [-3.239, 0.008, 3.74], [-3.239, 3.253, 3.74], [-1.62, 2.627, 4.677], [-1.619, 0.643, 4.673], [-8.1, 2.613, 4.65], [-8.1, 0.634, 4.689], [-4.853, 2.615, 4.647], [-4.859, 0.639, 4.664], [-4.863, 5.219, 6.513], [-1.612, 5.221, 6.518], [-8.11, 3.254, 6.517], [-4.817, 3.244, 6.517], [-8.115, 5.237, 6.564], [-1.619, 3.239, 6.57], [-6.466, 2.61, 7.36], [-3.237, 0.622, 7.458], [-9.701, 2.619, 7.479], [-6.465, 0.638, 7.462], [-3.237, 2.607, 7.502], [-0.034, 0.634, 7.513], [-3.233, 5.166, 9.256], [-6.416, 3.278, 9.204], [-9.59, 3.263, 9.346], [-6.419, 5.245, 9.336], [-0.092, 5.239, 9.376], [-3.292, 3.182, 9.411], [-8.114, 0.65, 10.16], [-7.974, 2.631, 10.218], [-4.925, 2.555, 10.257], [-4.79, 0.583, 10.34], [-1.739, 0.348, 10.513], [-1.501, 2.681, 10.678], [-3.493, 0.263, 12.18], [-6.488, 2.851, 12.33], [-8.102, 0.277, 12.293], [-9.25, 2.857, 13.33], [-2.172, 2.684, 13.779], [-4.651, 3.559, 14.243], [-0.826, 0.241, 14.137], [-5.873, 0.799, 14.429], [-7.207, 3.724, 14.627], [-7.417, 1.932, 16.43], [-2.609, 4.476, 16.08], [-8.885, 4.577, 16.296], [-3.944, 1.811, 16.269], [-5.703, 4.505, 17.21], [-0.85, 1.95, 16.775], [-8.284, 0.762, 18.912], [-3.243, 3.098, 18.718], [-8.123, 3.381, 18.92], [-3.375, 0.492, 18.732], [-5.732, 1.896, 18.925], [-0.881, 4.552, 18.546], [-5.784, 4.533, 20.574], [-0.858, 1.958, 20.283], [-7.302, 2.146, 21.3], [-2.239, 4.395, 21.002], [-4.068, 1.811, 21.488], [-8.919, 4.666, 21.701]]}, "structure_relaxed_in_r2scan": {"lattice_angstrom": [[0.0, 5.226, 0.0], [-9.716, 0.0, 0.0], [2.417, 0.372, 38.772]], "species": ["Au", "Au", "Au", "Au", "Au", "Au", "Au", "Au", "Au", "Zn", "Ca", "Ca", "Au", "O", "Zn", "Zn", "Ca", "O", "O", "Ca", "O", "Zn", "Zn", "O", "Zn", "Zn", "O", "O", "Zn", "O", "O", "O", "O", "Zn", "Zn", "Zn", "Zn", "O", "Zn", "O", "Zn", "O", "Zn", "O", "Zn", "O", "Zn", "O", "Zn", "O", "Zn", "O", "Zn", "O", "Zn", "O", "Zn", "O", "Zn", "O", "Zn", "O", "Zn", "O", "Zn", "O", "Zn", "O", "Zn", "O", "Zn", "O", "Zn", "O", "Zn", "O", "Zn", "O", "Zn", "O", "Zn", "O", "Zn", "O", "Zn", "Zn", "O", "O", "Zn", "O", "Zn", "O", "Zn", "O", "Zn", "O", "Zn", "O", "O", "Zn", "Zn", "O", "O", "Zn", "Zn", "O", "O", "Ca", "Ca", "Au", "Ca", "Au", "Au", "Au", "Au", "Au", "Zn", "Au", "Au", "Au", "Au", "Ca", "Ca", "Au", "Au", "Au", "Au", "Au", "Au", "Au", "Au", "Au", "Au", "Ca", "Ca"], "cartesian_positions_angstrom": [[-3.897, 0.659, -15.894], [-8.821, 0.15, -15.552], [-6.477, 3.96, -15.76], [-1.487, 1.889, -15.03], [-3.906, 3.217, -15.059], [-8.635, 2.817, -14.455], [-6.251, 1.111, -14.144], [-1.157, 4.606, -13.663], [-3.812, 0.184, -13.085], [-8.68, 0.668, -12.918], [-6.078, 3.58, -12.7], [-2.884, 2.712, -12.195], [-8.729, 3.092, -11.676], [-4.739, 3.16, -10.714], [-4.695, 5.236, -10.61], [-8.126, 0.087, -10.505], [-1.507, 5.259, -10.524], [-1.74, 2.975, -10.318], [-6.414, 0.305, -9.53], [-6.531, 2.603, -9.509], [-3.33, 0.599, -9.328], [-0.049, 2.618, -9.38], [-3.363, 2.574, -9.296], [-9.535, 0.669, -9.243], [-6.464, 5.191, -7.533], [-3.263, 5.214, -7.476], [-0.002, 3.232, -7.51], [-3.283, 3.226, -7.474], [-9.684, 5.217, -7.433], [-6.488, 3.224, -7.414], [-4.881, 0.62, -6.548], [-1.626, 0.618, -6.555], [-8.049, 0.62, -6.539], [-1.631, 2.601, -6.559], [-8.114, 2.597, -6.517], [-4.884, 2.594, -6.49], [-4.862, 0.008, -4.669], [-4.856, 3.256, -4.651], [-1.621, 0.003, -4.671], [-1.62, 3.244, -4.696], [-8.09, 0.004, -4.665], [-8.104, 3.25, -4.666], [-6.478, 2.62, -3.74], [-6.478, 0.64, -3.74], [-3.239, 2.62, -3.74], [-3.239, 0.64, -3.74], [0.0, 2.62, -3.74], [0.0, 0.64, -3.74], [-3.239, 0.008, -1.87], [-3.239, 3.253, -1.87], [0.0, 0.008, -1.87], [0.0, 3.253, -1.87], [-6.478, 0.008, -1.87], [-6.478, 3.253, -1.87], [-4.858, 2.62, -0.935], [-4.858, 0.64, -0.935], [-1.619, 2.62, -0.935], [-1.619, 0.64, -0.935], [-8.097, 2.62, -0.935], [-8.097, 0.64, -0.935], [-1.619, 0.008, 0.935], [-1.619, 3.253, 0.935], [-8.097, 0.008, 0.935], [-8.097, 3.253, 0.935], [-4.858, 0.008, 0.935], [-4.858, 3.253, 0.935], [-3.239, 2.62, 1.87], [-3.239, 0.64, 1.87], [0.0, 2.62, 1.87], [0.0, 0.64, 1.87], [-6.478, 2.62, 1.87], [-6.478, 0.64, 1.87], [0.0, 0.008, 3.74], [0.0, 3.253, 3.74], [-6.478, 0.008, 3.74], [-6.478, 3.253, 3.74], [-3.239, 0.008, 3.74], [-3.239, 3.253, 3.74], [-1.62, 2.625, 4.693], [-1.619, 0.641, 4.667], [-8.101, 2.61, 4.66], [-8.1, 0.63, 4.685], [-4.853, 2.612, 4.657], [-4.858, 0.636, 4.657], [-4.863, 5.216, 6.522], [-1.61, 5.219, 6.528], [-8.119, 3.252, 6.512], [-4.82, 3.242, 6.512], [-8.117, 5.232, 6.577], [-1.623, 3.237, 6.572], [-6.473, 2.605, 7.372], [-3.237, 0.622, 7.451], [-9.702, 2.615, 7.503], [-6.466, 0.634, 7.452], [-3.245, 2.606, 7.523], [-0.033, 0.63, 7.512], [-3.239, 5.171, 9.269], [-6.437, 3.282, 9.189], [-9.603, 3.259, 9.354], [-6.419, 5.246, 9.35], [-0.091, 5.235, 9.401], [-3.308, 3.186, 9.41], [-8.113, 0.655, 10.158], [-7.98, 2.644, 10.246], [-4.957, 2.573, 10.279], [-4.787, 0.591, 10.333], [-1.742, 0.364, 10.51], [-1.526, 2.692, 10.693], [-3.522, 0.302, 12.213], [-6.488, 2.876, 12.342], [-8.065, 0.302, 12.3], [-9.25, 2.862, 13.242], [-2.153, 2.655, 13.794], [-4.64, 3.531, 14.224], [-0.746, 0.282, 14.194], [-5.83, 0.796, 14.408], [-7.218, 3.74, 14.641], [-7.414, 1.914, 16.418], [-2.618, 4.479, 16.068], [-8.858, 4.587, 16.341], [-3.887, 1.811, 16.238], [-5.686, 4.5, 17.194], [-0.821, 1.958, 16.8], [-8.323, 0.801, 18.919], [-3.24, 3.082, 18.708], [-8.097, 3.413, 18.909], [-3.401, 0.477, 18.703], [-5.752, 1.901, 18.904], [-0.889, 4.538, 18.539], [-5.808, 4.539, 20.568], [-0.873, 1.968, 20.271], [-7.299, 2.171, 21.29], [-2.228, 4.424, 20.971], [-4.078, 1.828, 21.455], [-8.91, 4.678, 21.7]]}}], "notes_on_the_results": {"notes": ["at electron barriers under 0.37 eV the Fermi level is inside r²SCAN's own conduction band, whose electrons may hold the barrier up", "in its cell the two crystals have mixed, so the interface isn't abrupt: the barrier there is that of the mixed layer found, and not of the contact's own crystal and face, and the interface energy includes the heat of that reaction, as far as this thin cell and short search let it go", "the search could add or remove atoms at the chemical potentials given, as if from a reservoir, and the interface energy includes what that gained; had the two crystals been their only source, with pure elements left over, the same cells would give 0.51 J/m², or less if those elements reacted in turn"]}, "run_times": ["structure search with the learned potential PET-MAD (135 atoms): 526 s on 16 vCPUs (AMD EPYC).", "r²SCAN relaxation in our DFT code (135 atoms): 245 s on 16 vCPUs (Intel Xeon).", "r²SCAN single point in our DFT code (135 atoms): 1,477 s on 16 vCPUs (Intel Xeon)."]}